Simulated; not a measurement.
{"formula": "FeIrZn", "space_group": "Imm2", "property": "electric field gradients and quadrupole couplings", "method": {"name": "r²SCAN", "program": "dft", "known_error": "These runs use the DFT code's usual PAW data, as the ground state did."}, "notes": ["The gradients are for atoms at rest. Vzz is the tensor's principal value of largest size. A coupling is the size of eQVzz/h, for the isotope's tabulated quadrupole moment Q (Stone, IAEA, INDC(NDS)-0833, 2021).", "Spin–orbit coupling is left out, which can move the gradients at and beside Ir. In our tests it moved some heavy elements' by next to nothing, and Bi's in Bi₂Se₃ by over half.", "The gradients are those of the magnetic state, whose order, uneven filling of the orbitals or slight distortion can give a site a gradient or an asymmetry that the structure's symmetry forbids. Where it makes a site's atoms differ, the largest is given. An NQR line leaves out the hyperfine field of that order, which would split it.", "The remaining notes are on the crystal's structure and ground state.", "r²SCAN puts the magnetic metals Cr, Fe and Co too low in energy beside many of their compounds, so one that has been made can seem unstable, most of all where that element is among its competing phases.", "r²SCAN can give a metal moments that are too large, or that the real one lacks, and can choose the wrong order."], "caution": "Some of these results are doubtful; see the notes after them.", "values": {"sites": {"Fe": {"Vzz_1e21_V_per_m2": 1.69, "asymmetry": 0.31}, "Ir": {"Vzz_1e21_V_per_m2": -16.3, "asymmetry": 0.65, "Vzz_axis": "along a (towards a neighbouring Ir)", "isotope": "191Ir", "quadrupole_coupling_size_MHz": 322, "highest_NQR_line_MHz": 172}, "Zn": {"Vzz_1e21_V_per_m2": 3.02, "asymmetry": 0.17, "isotope": "67Zn", "quadrupole_coupling_size_MHz": 8.92, "highest_NQR_line_MHz": 2.66}}}, "structure": {"cell": {"a": 2.821, "b": 3.619, "c": 7.91}, "sites": [["Fe", "2a", 0, 0, 0], ["Ir", "2a", 0, 0, 0.3377], ["Zn", "2a", 0, 0, 0.6714]], "relaxed_in": "r²SCAN", "starting_structure": "a calculated one from the Alexandria database"}, "ground_state": {"method": "r²SCAN", "program": "dft", "energy_above_hull_meV_per_atom": 94, "magnetic_order": "ferromagnetic"}, "notes_on_the_results": {"notes": ["By Löwdin's projections in the DFT code, Ir's d orbitals hold 8.34 electrons, and dxy + dx²−y² − (dxz + dyz)/2 − dz² is +0.05, with z along the axis of Vzz. These counts move charge from anions to cations, so they compare only between sites with like neighbours, and to about 0.03 electron. A positive imbalance makes Vzz more positive, but uneven p orbitals, which aren't counted, often outweigh it.", "The gradient at Ir is less sure than the known error says.", "At Fe and Zn, a coarser mesh of k-points may change the gradient by up to a quarter, or by 0.04 × 10²¹ V/m² where it is small."]}, "run_times": {"this_property": ["r²SCAN single point with electric field gradients (3 atoms, 24,696 k-points, spin-polarised): 2.5 min on 16 vCPUs (Intel Xeon).", "r²SCAN single point with electric field gradients on a coarser k-mesh as a check (3 atoms, 10,240 k-points, spin-polarised): 6.9 min on 4 vCPUs (Intel Xeon).", "r²SCAN single point (3 atoms, 6,400 k-points, spin-polarised): 77 s on 16 vCPUs (Intel Xeon).", "Together these used 88 vCPU-minutes."]}}